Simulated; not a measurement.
{"formula": "PuSbOS2", "space_group": "P2_1/m", "property": "magnetic ground state among collinear orders", "method": {"name": "r²SCAN+rVV10", "program": "dft", "known_error": "On compounds of Ce, Yb and the actinides in our tests, it told rightly whether a magnet has a net moment or is an antiferromagnet in 29 of 41, and gave moments to 30 of 43 that have no magnetic order."}, "notes": ["The moments are spins alone, and a site's is that within a sphere whose radius is about 0.4 of its atom's shortest bond.", "A label such as S2 counts that element's sites, in the structure's order.", "The values with spin–orbit coupling rest on a further run, with no atom moved and the spins started along c. All the others leave it out. A small change in an actinide's spin doesn't show that the coupling matters little.", "The polarisation is averaged over about 0.1 eV.", "A partly filled 5f shell has several states in r²SCAN, and a calculation can end in one that is up to 0.1 eV per atom above the lowest, with another gap and another ranking of the magnetic orders. An order of the 5f electrons can distort a crystal far more here than it really does: in our tests it strained a cubic one by 3.5%.", "The moments on plutonium are the spins alone, without the orbital moment, which opposes the spin and is usually as large or larger. The real moments on plutonium, and their order, may be quite different, or they may vanish. With five 5f electrons plutonium's real moment is about 1 μB at most, and with six it is zero, so a larger spin here doesn't mean a larger real moment.", "r²SCAN puts the filled 5f levels of plutonium too high and the empty ones too low, which can close a gap, and then makes its magnetic order and spin polarisation unreliable.", "r²SCAN+rVV10 can give a metal moments that are too large, or that the real one lacks, and can choose the wrong order."], "caution": "Some of these results are doubtful; see the notes after them.", "values": {"magnetic_order": "ferromagnetic", "kind_of_order_is_decided_in_this_method": false, "net_moment_μB_per_formula_unit": 4.77, "magnetisation_T": 0.56, "site_moments_μB": {"Pu": 4.18, "O": -0.04, "S2": -0.04}, "spin_polarisation_at_fermi_level_percent": 81, "with_spin_orbit": {"sizes_of_spin_moments_μB": {"Pu": 4.0}, "net_spin_moment_μB_per_formula_unit": 4.62}, "without_it_on_the_same_k_points": {"sizes_of_spin_moments_μB": {"Pu": 4.18}, "net_spin_moment_μB_per_formula_unit": 4.78}, "list_of_orders": [{"order": "parallel spins", "energy_meV_per_magnetic_atom": 0}, {"order": "spins opposed in none of the Pu–Pu pairs at 3.68 Å, none at 3.80 Å, none at 5.61 Å and all at 10.25 Å", "energy_meV_per_magnetic_atom": 0.2}, {"order": "spins opposed in none of the Pu–Pu pairs at 3.68 Å, all at 3.80 Å, all at 5.61 Å and none at 10.25 Å", "energy_meV_per_magnetic_atom": 15.1}, {"order": "spins opposed in half of the Pu–Pu pairs at 3.68 Å, half at 3.80 Å, all at 5.61 Å and half at 10.25 Å", "energy_meV_per_magnetic_atom": 27}, {"order": "spins opposed in all of the Pu–Pu pairs at 3.68 Å, none at 3.80 Å, all at 5.61 Å and none at 10.25 Å", "energy_meV_per_magnetic_atom": 63}]}, "structure": {"cell": {"a": 3.923, "b": 4.004, "c": 12.628, "beta": 97.25}, "sites": [["Pu", "2e", 0.1956, 0.25, 0.4011], ["Sb", "2e", 0.3201, 0.25, 0.884], ["O", "2e", 0.7421, 0.25, 0.5004], ["S", "2e", 0.093, 0.25, 0.1361], ["S", "2e", 0.3356, 0.25, 0.6924]], "relaxed_in": "r²SCAN+rVV10", "starting_structure": "a calculated one from the Alexandria database"}, "ground_state": {"method": "r²SCAN+rVV10", "program": "dft", "energy_above_hull_meV_per_atom": 21}, "notes_on_the_results": {"notes": ["By their coarse meshes of k-points, the list's energies can be several meV off.", "The crystal's relaxation began in space group P4/nmm with 10 atoms in the primitive cell, and didn't keep that symmetry.", "The magnetic order is undecided, since the lowest states are too close to rank with confidence. One of them has opposed spins and no net moment, and the values are for another.", "This is the lowest state found from 28 collinear starts. The list's distances and energies, per Pu, are from rougher runs with fewer k-points, on one structure close to the final one. The list leaves out further states, from +31 up.", "The states in the list of orders may have different fillings of the f orbitals, and much of their differences in energy may not be a coupling of the spins.", "Parallel spins gain 139 meV per Pu on leaving the crystal's symmetry, under which the electrons share a degenerate level's orbitals equally. That comes from filling some of those orbitals rather than others, together with the distortion, and mostly from the filling if the atoms hardly move.", "Spin–orbit coupling, which the search of orders leaves out, splits an f shell's levels by itself, so the real crystal may gain nothing by distorting.", "Spin–orbit coupling takes the ground state's density of states at the Fermi level from 0.48 to 0.66 per eV per atom. So large a change may come from a sharp peak, and is then unreliable. The coupling's change in the states at the Fermi level is only rough, above all near a band's edge, since its tetrahedra aren't corrected for the bands' curvature."]}}